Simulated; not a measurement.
{"formula": "U2As", "space_group": "P2_1/m", "property": "relaxed structure and formation energy", "method": {"name": "r²SCAN", "program": "dft", "known_error": "On compounds of Pa to Cm in our tests, with or without rVV10, it missed over 50 measured formation enthalpies by 0.07 to 0.08 eV per atom and 147 volumes by 2.2% on average. Its competing phases and elements may have used any of our builds. Put on one zero, their energies agreed within 0.13 meV per atom in nine of ten, but about one magnetic run in fifty ended in another state."}, "notes": ["A learned potential took the relaxation's first steps, and DFT finished it. No distortion of lower symmetry was looked for, except any that an order of spins or orbitals brings, so the crystal may be unstable against one.", "The values with spin–orbit coupling rest on a further run, with no atom moved and the spins started along c. All the others leave it out. With Pa to Cm we haven't tested the coupling's effect on the formation energy against measurement, and it can differ much between functionals and between programs.", "The hull is built from a list of measured and predicted phases of these elements, in the same method. Most of those were relaxed by a learned potential and then loosely by DFT, which in a few left the potential's cell as it was.", "In our tests the cohesive energies of Th to Cm missed by up to 1 eV per atom.", "The states at the Fermi level are averaged over about 0.1 eV.", "A label such as U1 counts that element's sites, in the structure's order.", "Our list of phases has no other structure of this formula, so none was compared.", "A partly filled 5f shell has several states in r²SCAN, and a calculation can end in one that is up to 0.1 eV per atom above the lowest, with another gap and another ranking of the magnetic orders. In our tests, r²SCAN's volumes for metals with moments on uranium ran from 4% too small to 7% too large.", "The moments on uranium are the spins alone, without the orbital moment, which opposes the spin and is usually as large or larger. The real moments on uranium, and their order, may be quite different, and in many such metals they vanish.", "Uranium has no stable isotope, so this crystal is radioactive.", "DFT can miss strong correlation in the 5f bands of uranium, so the real states at the Fermi level may be quite different.", "r²SCAN can give a metal moments that are too large, or that the real one lacks, and can choose the wrong order."], "values": {"formation_energy_eV_per_atom": -0.666, "energy_above_hull_meV_per_atom": 135, "cohesive_energy_eV_per_atom": 5.27, "band_gap_eV": 0.0, "states_at_fermi_level_per_eV_per_atom": 1.04, "unenhanced_sommerfeld_coefficient_mJ_per_K2_per_mol_of_atoms": 2.46, "density_g_per_cm3": 13.93, "volume_Å3_per_atom": 21.89, "magnetic_order": "ferromagnetic", "kind_of_order_is_decided_in_this_method": true, "net_moment_μB_per_formula_unit": 2.65, "formation_energy_with_spin_orbit_eV_per_atom": -0.64, "band_gap_with_spin_orbit_eV": 0.0, "states_at_fermi_level_with_spin_orbit_per_eV_per_atom": 1.14, "dimensions_of_bonding": 3, "is_polar": false, "nearest_neighbours_Å": {"U–U": 2.55, "U–As": 2.94}, "neighbours": {"U1": "8 U (3 at 2.55 and 5 at 3.58 to 3.62 Å) and 4 As (1 at 3.00, 2 at 3.03 and 1 at 3.11 Å)", "U2": "4 U (1 at 2.55, 2 at 3.61 and 1 at 3.62 Å) and 5 As (1 at 2.94, 2 at 2.97 and 2 at 3.01 Å)", "As": "9 U at 2.94 to 3.11 Å"}, "lowest_mixture_of_other_formulas": [{"formula": "UAs", "space_group": "R-3m", "share_of_atoms": 0.667, "formation_energy_eV_per_atom": -1.202, "structure_is_from": "the Materials Project"}, {"formula": "U", "share_of_atoms": 0.333}], "energy_above_that_mixture_meV_per_atom": 135}, "structure": {"cell": {"a": 3.858, "b": 4.47, "c": 7.669, "beta": 96.75}, "sites": [["U", "2e", 0.1365, 0.25, 0.4656], ["U", "2e", 0.7889, 0.25, 0.1623], ["As", "2e", 0.6866, 0.25, 0.7758]], "relaxed_in": "r²SCAN", "before_relaxation": {"source": "a calculated one from the Alexandria database", "space_group": "P2_1/m", "cell": {"a": 3.701, "b": 4.523, "c": 7.64, "beta": 94.61}, "sites": [["U", "2e", 0.1439, 0.25, 0.4624], ["U", "2e", 0.8068, 0.25, 0.1619], ["As", "2e", 0.6765, 0.25, 0.777]]}}, "notes_on_the_results": {"notes": ["Through its 4 As, U1 shares edges with 8 U, and corners with 16 U (U–As–U 78 to 147°). Through its 5 As, U2 shares edges with 12 U, and corners with 16 U (U–As–U 117 to 162°).", "The formation energy is relative to α-U and black As (not its usual form)."]}, "run_times": {"relaxation_and_ground_state": ["The learned potential PET-OMat, first guess at the structure, which DFT may not use (6 atoms): 7 s on 4 vCPUs (Intel Xeon).", "r²SCAN single point, 2 runs (6 atoms): 8 s (252 k-points, light settings) and 11 s (80 k-points, spin-polarised) on 4 vCPUs (Intel Xeon).", "r²SCAN single point, 3 runs (12 atoms, spin-polarised, light settings): from 7 s to 21 s (both of those: 128 k-points) on 16 vCPUs, summing to 38 s.", "r²SCAN relaxation, 5 runs: from 72 s (6 atoms, 280 k-points, 7 steps) to 4.3 min (12 atoms, 168 k-points, spin-polarised, 6 steps) on 16 vCPUs (Intel Xeon), summing to 14 min.", "r²SCAN single point, 6 runs (6 atoms, spin-polarised, light settings): from 61 s (252 k-points) to 2.7 min (256 k-points) on 4 vCPUs (Intel Xeon), summing to 12 min.", "r²SCAN single point, 9 runs (spin-polarised): from 16 s (12 atoms, 126 k-points, light settings) to 2.1 min (6 atoms, 702 k-points) on 16 vCPUs, summing to 9.7 min.", "r²SCAN single point with band energies (6 atoms, 756 k-points, bands at 470 k-points, spin-polarised): 55 s on 16 vCPUs (AMD EPYC).", "r²SCAN single point with density of states (6 atoms, 160 k-points, 1,280-point k-mesh for the density of states, spin-polarised): 51 s on 16 vCPUs (Intel Xeon).", "r²SCAN+SOC single point with density of states (6 atoms, 160 k-points, 1,280-point k-mesh for the density of states): 5.7 min on 16 vCPUs (Intel Xeon).", "Together these used 9.3 vCPU-hours."]}}